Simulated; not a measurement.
{"material": "amorphous Si₈₂Al₁₁B₇ oxynitride with 80% N", "family": "silicate glasses and oxynitrides", "design": {"base": "Si", "second": "Al", "second_percent": 11, "third": "B", "third_percent": 7, "fourth": null, "fourth_percent": 0, "nitrogen": 80}, "nominal_atomic_percent": {"Al": 4.65, "B": 2.96, "N": 46.16, "O": 11.54, "Si": 34.68}, "method": "One cell of this glass, which learned potentials quenched from the melt and DFT then relaxed. One cell's values scatter about the glass's. Springs kept the hot anions from pairing. So fast a quench leaves more disorder than a real glass has, and the composition may really crystallise or unmix. VASP then calculated the cells in r²SCAN+rVV10 at one k-point, without spin. A cell counts as relaxed if no force is over 0.15 eV/Å. A learned potential proposes how the ions follow a strain or a field, and directions in which it slides are pinned. That can leave one cell's modulus a fifth too high. The moduli are Voigt's averages, an upper bound. Neighbours are counted within 1.32 times the cation's usual distance to its three nearest anions, and their means are over the cations. The mean bond length averages each kind of bond's median. The formation energy is from the elements' crystals and molecules, whose runs had their own cutoff and k-meshes, with no correction. The electrons' responses are plain r²SCAN's. The spectrum is of independent electrons on a finer mesh, with the empty bands raised by HSE06's shift. Tauc's line is fitted where α is 30,000 to 200,000 per cm, and no gap is given where it ends well below the cells' lowest transitions. The index is at 633 nm, from ε∞ in a finite field, with that spectrum's dispersion.", "check_against_measurements": {"summary": "Against measurements on dense films and bulk glasses of oxides and oxynitrides, this method's mean error, and its root-mean-square error in a change, were: density 1% low and 5% (45 cases); Young's modulus 18% low and 21% (29 cases); index 1% high and 3% (34 cases); dielectric constant κ 3% low and 37% (76 cases); Tauc gap 13% low and 23% (31 cases, and 1 with no value). Over amorphous materials of all sorts, they were 1% high and 2% for 50 bond lengths, and 1% high and 13% for 53 coordination numbers. No formation energy or thermal conductivity was compared.", "properties": {"density": {"bar": "met", "least_change_taken_as_resolved": "12%"}, "Young's modulus": {"bar": "missed, with an error in a change of 21% (23% among films), against a bar of 11% and 64% for predicting no change", "least_change_taken_as_resolved": "26%"}, "refractive index": {"bar": "missed, with an error in a change of 4.1% among films, against a bar of 3.5% and 19% for predicting no change", "least_change_taken_as_resolved": "7%"}, "dielectric constant κ": {"bar": "missed, with an error in a change of 37% (45% among films), against a bar of 15% and 90% for predicting no change", "least_change_taken_as_resolved": "45%"}, "Tauc gap": {"bar": "missed, with an error in a change of 23%, against a bar of 9% and 39% for predicting no change", "least_change_taken_as_resolved": "26%"}, "mean bond length": {"bar": "missed, with an error in a change of 2.7% among films, against a bar of 2% and 22% for predicting no change", "least_change_taken_as_resolved": "4%"}, "mean coordination number": {"bar": "missed, with an error in a change of 13% (15% among films), against a bar of 10% and 69% for predicting no change", "least_change_taken_as_resolved": "17%"}}}, "caution": "Some of these results are doubtful; see the notes after them.", "atoms_in_the_cell": {"Al": 5, "B": 3, "N": 48, "O": 12, "Si": 36}, "density_g_per_cm3": 3.047, "youngs_modulus_gpa": 227.967, "mean_coordination": 3.909, "mean_bond_length_angstrom": 1.726, "formation_energy_ev_per_atom": -1.403, "static_dielectric_constant": 8.366, "refractive_index": 1.989, "tauc_gap_ev": 4.169, "bulk_modulus_gpa": 153.863, "shear_modulus_gpa": 90.964, "electronic_dielectric_constant": 3.846, "hse06_gap_between_levels_at_gamma_ev": 3.86, "failures": [], "structure_from_the_learned_potential": {"cubic_cell_side_angstrom": 10.371, "positions_angstrom": {"Al": [[5.313, 5.882, 8.923], [3.856, 9.747, 6.888], [6.873, 8.441, 4.008], [3.473, 3.315, 1.104], [2.414, 2.341, 4.063]], "B": [[1.579, 2.695, 6.706], [9.003, 5.393, 4.803], [4.236, 4.351, 5.143]], "N": [[0.696, 7.864, 4.959], [4.916, 0.775, 6.382], [3.869, 10.326, 8.842], [7.677, 10.298, 10.318], [9.005, 3.43, 10.054], [5.275, 3.281, 0.873], [3.455, 5.673, 8.778], [1.842, 1.633, 7.692], [1.972, 2.962, 2.264], [9.058, 3.15, 7.144], [5.354, 9.421, 3.682], [6.978, 2.039, 8.793], [4.009, 5.426, 6.087], [8.363, 9.131, 4.748], [10.016, 0.14, 6.466], [4.34, 8.149, 5.925], [9.667, 0.996, 8.911], [6.351, 6.48, 7.502], [7.859, 4.533, 4.879], [2.217, 10.03, 0.79], [6.306, 6.81, 4.679], [6.376, 2.774, 6.221], [0.368, 0.102, 3.935], [9.177, 7.81, 7.017], [9.852, 4.077, 2.161], [1.48, 4.118, 7.219], [4.592, 2.589, 8.466], [7.037, 5.127, 2.322], [5.219, 0.244, 1.279], [0.939, 4.91, 0.035], [9.132, 6.229, 3.632], [9.312, 5.574, 8.377], [4.289, 7.194, 2.764], [6.985, 8.201, 1.651], [1.398, 6.038, 2.826], [8.009, 0.064, 2.585], [9.995, 5.499, 5.803], [5.933, 1.683, 3.699], [7.68, 7.818, 9.325], [2.703, 2.119, 10.34], [7.364, 9.914, 7.323], [9.893, 8.951, 0.206], [8.64, 1.9, 4.662], [1.068, 2.359, 5.361], [8.968, 6.201, 0.731], [3.116, 5.181, 1.137], [3.733, 3.015, 5.15], [10.263, 1.321, 1.126]], "O": [[4.492, 8.384, 0.257], [6.465, 4.561, 9.608], [2.28, 9.905, 6.059], [7.853, 2.468, 1.957], [1.894, 7.434, 10.308], [10.0, 8.356, 2.604], [3.364, 1.024, 3.267], [5.478, 6.205, 0.47], [1.568, 6.709, 7.214], [5.109, 4.562, 4.05], [2.661, 8.858, 3.723], [1.165, 9.481, 8.655]], "Si": [[10.126, 4.517, 7.172], [7.96, 3.073, 5.776], [5.159, 2.025, 5.223], [2.987, 6.263, 2.379], [1.121, 4.497, 1.78], [0.584, 0.434, 7.868], [6.133, 4.726, 0.951], [4.15, 8.38, 4.2], [5.344, 7.584, 1.388], [3.934, 9.945, 0.146], [5.787, 2.96, 9.611], [5.311, 6.753, 6.114], [0.204, 7.118, 3.525], [6.557, 5.273, 4.005], [8.684, 9.372, 6.393], [4.868, 0.527, 2.97], [9.317, 9.616, 3.437], [3.204, 1.598, 8.783], [2.652, 5.426, 7.243], [8.728, 5.39, 2.219], [8.516, 7.818, 0.462], [8.665, 2.397, 8.676], [0.212, 7.045, 6.346], [9.646, 5.054, 9.952], [1.507, 9.376, 4.766], [7.602, 1.583, 3.327], [8.085, 6.817, 7.937], [1.23, 8.917, 10.209], [5.826, 1.736, 7.48], [9.287, 2.754, 1.248], [10.196, 1.24, 5.134], [2.34, 5.859, 10.066], [9.411, 0.221, 0.036], [7.472, 9.443, 8.854], [1.657, 1.365, 1.091], [6.856, 9.968, 1.386]]}}, "structure_relaxed_by_dft": {"cubic_cell_side_angstrom": 10.363, "positions_angstrom": {"Al": [[5.314, 5.879, 8.92], [3.847, 9.752, 6.88], [6.866, 8.436, 4.005], [3.474, 3.295, 1.112], [2.405, 2.338, 4.062]], "B": [[1.584, 2.691, 6.7], [9.014, 5.393, 4.801], [4.234, 4.356, 5.151]], "N": [[0.695, 7.866, 4.954], [4.898, 0.792, 6.378], [3.867, 10.321, 8.837], [7.657, 10.286, 10.294], [8.996, 3.427, 10.041], [5.271, 3.273, 0.877], [3.46, 5.675, 8.779], [1.827, 1.631, 7.692], [1.973, 2.946, 2.266], [9.049, 3.148, 7.14], [5.352, 9.405, 3.663], [6.959, 2.04, 8.777], [4.005, 5.436, 6.085], [8.36, 9.122, 4.726], [10.006, 0.128, 6.458], [4.343, 8.16, 5.925], [9.643, 0.994, 8.899], [6.347, 6.469, 7.494], [7.868, 4.539, 4.883], [2.213, 10.032, 0.788], [6.294, 6.814, 4.67], [6.368, 2.781, 6.207], [0.372, 0.11, 3.92], [9.174, 7.796, 7.004], [9.854, 4.078, 2.148], [1.492, 4.113, 7.214], [4.571, 2.602, 8.462], [7.031, 5.127, 2.323], [5.207, 0.252, 1.276], [0.935, 4.917, 0.037], [9.132, 6.228, 3.631], [9.309, 5.573, 8.371], [4.304, 7.171, 2.768], [6.986, 8.192, 1.651], [1.4, 6.03, 2.831], [8.014, 0.07, 2.568], [10.014, 5.493, 5.794], [5.929, 1.672, 3.692], [7.67, 7.807, 9.317], [2.696, 2.112, 10.338], [7.352, 9.879, 7.304], [9.876, 8.945, 0.201], [8.629, 1.899, 4.66], [1.067, 2.356, 5.362], [8.958, 6.198, 0.733], [3.105, 5.156, 1.153], [3.721, 3.026, 5.152], [10.249, 1.323, 1.121]], "O": [[4.495, 8.386, 0.268], [6.457, 4.553, 9.598], [2.28, 9.9, 6.04], [7.845, 2.476, 1.957], [1.9, 7.426, 10.314], [10.01, 8.35, 2.593], [3.363, 1.008, 3.305], [5.473, 6.203, 0.468], [1.565, 6.704, 7.225], [5.128, 4.547, 4.071], [2.661, 8.828, 3.708], [1.159, 9.475, 8.661]], "Si": [[10.129, 4.513, 7.17], [7.957, 3.077, 5.772], [5.153, 2.031, 5.209], [2.987, 6.264, 2.38], [1.136, 4.497, 1.776], [0.572, 0.431, 7.864], [6.125, 4.724, 0.954], [4.151, 8.362, 4.194], [5.345, 7.58, 1.397], [3.928, 9.946, 0.151], [5.771, 2.952, 9.608], [5.306, 6.758, 6.11], [0.211, 7.113, 3.521], [6.567, 5.272, 4.009], [8.677, 9.354, 6.375], [4.861, 0.52, 2.968], [9.32, 9.612, 3.42], [3.19, 1.603, 8.778], [2.659, 5.426, 7.247], [8.726, 5.386, 2.22], [8.503, 7.813, 0.463], [8.649, 2.398, 8.668], [0.22, 7.04, 6.34], [9.637, 5.05, 9.947], [1.509, 9.373, 4.746], [7.598, 1.58, 3.322], [8.079, 6.809, 7.926], [1.223, 8.906, 10.215], [5.801, 1.761, 7.473], [9.28, 2.757, 1.244], [10.188, 1.239, 5.13], [2.342, 5.848, 10.062], [9.393, 0.222, 0.031], [7.442, 9.423, 8.838], [1.645, 1.363, 1.094], [6.852, 9.963, 1.38]]}}, "notes_on_the_results": {"known_limit": "Over the 6 cells of amorphous Si₈₂Al₁₁B₇ oxynitride with 80% N, 4 of the 18 B atoms have only two neighbours. The learned potential's fast quench often leaves such atoms, so boron's coordination here, and the properties that depend on it, needn't be a real glass's."}, "run_times": ["melt and quench on the learned potential PET-MAD-S 1.6 (with VASP's single points, to correct its pressure), 6 runs (97 to 104 atoms): 7,798 to 9,230 s each on 4 vCPUs (AMD EPYC).", "r²SCAN+rVV10 relaxation in VASP, 6 runs (97 to 104 atoms): 205 to 11,922 s each on 16 vCPUs (AMD EPYC, Intel Xeon).", "r²SCAN response to a field in VASP, 4 runs (97 to 104 atoms): 356 to 1,085 s each on 16 vCPUs (AMD EPYC, Intel Xeon).", "r²SCAN+rVV10 force constants in VASP, 4 runs (97 to 104 atoms): 474 to 814 s each on 16 vCPUs (AMD EPYC, Intel Xeon).", "r²SCAN+rVV10 elastic constants in VASP, 6 runs (97 to 104 atoms): 443 to 4,934 s each on 16 vCPUs (AMD EPYC, Intel Xeon).", "HSE06 levels in VASP, 4 runs (97 to 104 atoms): 60 to 140 s each on 16 vCPUs (AMD EPYC, Intel Xeon).", "r²SCAN optical spectrum in VASP, 4 runs (97 to 104 atoms): 349 to 662 s each on 16 vCPUs (AMD EPYC, Intel Xeon)."]}